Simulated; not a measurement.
{"formula": "C19H13BrO2", "space_group": "P2_1", "property": "refractive index and optical absorption", "method": {"name": "r²SCAN+rVV10 by independent particles, moved to HSE06's gap, without excitons, local fields, phonons or spin–orbit coupling", "program": "dft", "known_error": "In our tests on three crystals of molecules or rare-gas atoms the refractive index was 6 to 9% too high, partly because their relaxed cells are denser than the measured ones."}, "notes": ["Local fields, which are strong in a molecule or a molecular ion, would lower the index most along its bonds, and can halve the birefringence, though they hardly changed a carbonate's.", "The onsets rest on HSE06's gap, which is too narrow in such crystals, and leave out excitons, which lower a real edge and so take back much of that error, or reverse it. In our two tests, that gap lay 0.3 and 0.4 eV above the measured edge of absorption.", "Coordinates of k are in the reciprocal axes of the conventional cell.", "The remaining notes are on the crystal's structure and ground state.", "In a crystal of molecules, the gap in r²SCAN+rVV10 was typically 35 to 45% narrower than by G₀W₀ in our tests."], "structure": {"cell": {"a": 8.283, "b": 5.507, "c": 15.675, "beta": 99.61}, "sites": [["C", "2a", 0.0251, 0.0067, 0.4284], ["C", "2a", 0.0375, 0.6397, 0.3452], ["C", "2a", 0.0519, 0.3091, 0.6164], ["C", "2a", 0.1507, 0.6438, 0.9963], ["C", "2a", 0.163, 0.5777, 0.9131], ["C", "2a", 0.1937, 0.0314, 0.4373], ["C", "2a", 0.2055, 0.6673, 0.3508], ["C", "2a", 0.2269, 0.8575, 0.0325], ["C", "2a", 0.2529, 0.7221, 0.8631], ["C", "2a", 0.2839, 0.8628, 0.3982], ["C", "2a", 0.2681, 0.6596, 0.7773], ["C", "2a", 0.313, 0.5, 0.3098], ["C", "2a", 0.3147, 0.0025, 0.9856], ["C", "2a", 0.3303, 0.9381, 0.9], ["C", "2a", 0.3584, 0.7994, 0.7302], ["C", "2a", 0.423, 0.0779, 0.8501], ["C", "2a", 0.447, 0.6492, 0.2789], ["C", "2a", 0.4398, 0.0092, 0.7677], ["C", "2a", 0.4636, 0.887, 0.4098], ["H", "2a", 0.0243, -0.0119, 0.6902], ["H", "2a", 0.0467, 0.6385, 0.5428], ["H", "2a", 0.0823, 0.5317, 0.0344], ["H", "2a", 0.1052, 0.4127, 0.8849], ["H", "2a", 0.183, 0.2865, 0.6214], ["H", "2a", 0.2156, 0.9071, 0.0982], ["H", "2a", 0.2068, 0.4975, 0.7494], ["H", "2a", 0.2575, 0.1804, 0.4738], ["H", "2a", 0.3682, 0.3608, 0.3551], ["H", "2a", 0.3736, 0.167, 0.0136], ["H", "2a", 0.3675, 0.7488, 0.6642], ["H", "2a", 0.3911, 0.7981, 0.2379], ["H", "2a", 0.4844, 0.2394, 0.8788], ["O", "2a", 0.4546, 0.5143, 0.5365], ["O", "2a", 0.4573, 0.2562, 0.6438], ["Br", "2a", 0.1903, 0.3184, 0.2121]], "relaxed_in": "r²SCAN+rVV10", "starting_structure": "a measured one from the Crystallography Open Database"}, "values": {"refractive_index_at_long_wavelengths": 1.86, "electronic_permittivity": 3.46, "refractive_index_at_589_nm": 1.93, "refractive_index_at_589_nm_by_polarisation": {"at 37° from a": 1.84, "along b": 1.88, "at 27° from c": 2.06}, "birefringence_at_long_wavelengths": 0.182, "birefringence_at_589_nm": 0.22, "abbe_number": 16, "onset_of_direct_absorption_at_1_per_μm_eV": 3.6, "onset_above_band_gap_eV": 0.02, "onset_of_direct_absorption_at_10_per_μm_eV": 3.99, "direct_absorption_at_589_nm_per_μm": 0, "efficiency_of_an_ideal_solar_cell_0.5_μm_thick_by_direct_absorption_percent": 0.8}, "ground_state": {"method": "r²SCAN+rVV10", "program": "dft", "energy_above_hull_meV_per_atom": 194, "magnetic_order": "none"}, "notes_on_the_results": {"notes": ["Every transition is moved up by 0.70 eV, which makes the least direct gap 3.59 eV, as in HSE06. That is also its band gap, to within 0.02 eV.", "The transition across r²SCAN+rVV10's least direct gap, at a point near k = (0.5, 0.46, −0.06), is weak: its Kane energy 2|p|²/m is 0.11 eV, as a mean over polarisations. That is summed over the 2 transitions within about 0.03 eV of the lowest. The first transition at that point whose mean Kane energy is 1 eV or more lies 0.42 eV higher.", "Some polarisation reaches 1 per μm at 3.59 eV, and at 3.94 eV all of them do, a spread of 0.36 eV. The first polarisation lies at 28° from c and the last at 32° from a, 84° apart.", "Up to 11 eV, the mean ε₂, smoothed by 0.1 eV, has 5 peaks, of which the lowest in energy and the most prominent are 1.4 at 4.1 eV, 8.6 at 4.9 eV, 3.8 at 5.7 eV and 1.7 at 7.5 eV."]}, "run_times": {"this_property": ["HSE06 single point with band energies (70 atoms, 18 k-points, bands at 8 k-points): 1.8 min on 32 vCPUs (Intel Xeon).", "r²SCAN+rVV10 single point with independent-particle optics (70 atoms, 24 k-points, 12-point k-mesh for the optics, 278 bands, k·p interpolation between the k-points): 32 s on 16 vCPUs (AMD EPYC).", "r²SCAN+rVV10 single point with independent-particle optics (70 atoms, 24 k-points, 1 k-point for the optics, 98 empty bands): 35 s on 16 vCPUs (AMD EPYC).", "Together these used 74 vCPU-minutes."]}}